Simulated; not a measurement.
{"formula": "NaPtIrO6", "space_group": "P-31c", "property": "magnetic ground state among collinear orders", "method": {"name": "r²SCAN", "program": "The DFT code, and the DFT code for spin–orbit coupling, in r²SCAN's locally collinear form", "known_error": "On oxides and halides that come out as metals without a U in our tests, it told rightly whether a magnet has a net moment or is an antiferromagnet in 25 of 44, and gave moments to 32 of 38 that have no magnetic order. Its competing phases and elements may have used any of our builds. Put on one zero, their energies agreed within 0.13 meV per atom in nine of ten, but about one magnetic run in fifty ended in another state."}, "notes": ["The moments are spins alone, and a site's is that within a sphere whose radius is about 0.4 of its atom's shortest bond. That holds only a third to three quarters of a 4d or 5d ion's spin.", "The values with spin–orbit coupling rest on a further run, with no atom moved and the spins started along c. All the others leave it out.", "Without a U, r²SCAN can turn an insulating oxide or halide with moments into a metal.", "The magnetic orders were compared without spin–orbit coupling, which is strong on Ir, and can change which is lowest.", "r²SCAN can give a metal moments that are too large, or that the real one lacks, and can choose the wrong order."], "caution": "Some of these results are doubtful; see the notes after them.", "structure": {"cell": {"a": 5.225, "c": 9.866}, "sites": [["Na", "2b", 0, 0, 0], ["Pt", "2c", "1/3", "2/3", 0.25], ["Ir", "2d", "2/3", "1/3", 0.25], ["O", "12i", 0.0083, 0.379, 0.6446]], "relaxed_in": "r²SCAN", "starting_structure": "a calculated one from the Alexandria database"}, "values": {"magnetic_order": "antiferromagnetic", "kind_of_order_is_decided_in_this_method": false, "net_moment_μB_per_formula_unit": 0.0, "site_moments_μB": {"Pt": [0.04, -0.04], "Ir": [0.7, -0.7], "O": [0.17, -0.17, 0.11, -0.11]}, "with_spin_orbit": {"sizes_of_spin_moments_μB": {"Ir": 0.59, "O": {"from": 0.1, "to": 0.15}}}, "without_it_on_the_same_k_points": {"sizes_of_spin_moments_μB": {"Ir": 0.7, "O": {"from": 0.11, "to": 0.17}}}, "list_of_orders": [{"order": "the ground state's order (spins opposed in none of the Ir–Ir pairs at 5.22 Å and all at 5.78 Å)", "energy_meV_per_magnetic_atom": -2.7}, {"order": "spins opposed in none of the Ir–Ir pairs at 5.22 Å and half at 5.78 Å", "energy_meV_per_magnetic_atom": -1.3}, {"order": "parallel spins", "energy_meV_per_magnetic_atom": 0}, {"order": "spins opposed in 2/3 of the Ir–Ir pairs at 5.22 Å and 2/3 at 5.78 Å", "energy_meV_per_magnetic_atom": 23}]}, "ground_state": {"method": "r²SCAN", "program": "The DFT code, and the DFT code for spin–orbit coupling, in r²SCAN's locally collinear form", "energy_above_hull_meV_per_atom": 66}, "notes_on_the_results": {"notes": ["By their coarse meshes of k-points, the list's energies can be several meV off.", "The magnetic order is undecided, since the lowest states are too close to rank with confidence. One of them has a net moment of 2.0 μB per formula unit, and the values are for another. Spins are parallel out to 5.22 Å, and opposed in all of the Ir–Ir pairs at 5.78 Å and in all at 7.79 Å. The spins form alternating (001) layers, 4.9 Å apart.", "This is the lowest state found from 24 collinear starts. The list's distances and energies, per Ir, are from rougher runs with fewer k-points, on one structure close to the final one. With the two compared states relaxed and with the full k-points, this state lies 2.3 meV per Ir below parallel spins. The list leaves out further states, from +26 up.", "The starting structure's symmetry leaves electrons in a partly filled degenerate level, so strains that split it were tried too, and led to this state. Parallel spins weren't found with the same distortion, so the small difference between the two may hold more than a coupling of the spins.", "A distortion to a lower symmetry shifts atoms by up to 0.02 Å, which is averaged out in the structure that is given.", "With spin–orbit coupling, Ir's spin density can point many ways within each atom, and r²SCAN has no unique form for that. The run with it takes the locally collinear form, which follows the spin's direction at each point. The gap and Ir's spin can depend strongly on that choice, and on the code. The projected form, which is the DFT code's default and takes only the spin along one axis, tends to give narrower gaps, and the multicollinear form wider ones. None is known to be the most accurate.", "The integral of the spin density's size, whatever its direction, is 1.81 μB per formula unit with the coupling and 2.05 without it."]}}